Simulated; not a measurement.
{"formula": "Y4Rh3Ir", "space_group": "P4/mmm", "property": "optical response and colour of a metal", "method": {"name": "r²SCAN", "program": "dft", "known_error": "In our tests on 21 metals, its reflectance near 633 nm missed the measured one by 4 percentage points in the median, but by 19 to 28 in copper, TiN and AuAl₂, and in an earlier test by 38 in VN."}, "notes": ["The spectrum is that of independent particles, without local fields or spin–orbit coupling. The free electrons' damping isn't calculated, but taken as 0.1 eV. The transitions between bands are smeared by 0.1 eV, and their lifetimes, which would smooth peaks and dips, are left out.", "A reflectance is a flat surface's at normal incidence, and the colour is that of its mirror reflection in daylight. They and ε are means over polarisations. The film is free-standing and has that mean ε, and the sunlight is AM1.5G. The sphere is far smaller than the wavelength, and a value for a range is a mean over photon energy. The dip is the lowest clear local minimum from 390 to 750 nm, and its place is only rough.", "The lowest plasmon is taken as the first energy at which ε₁ rises through zero with an ε₂ under 2, or under 5 if that zero is sharp. The strongest peak of energy loss can lie far higher. Over 8 eV ε₁ often grazes zero, so the plasmon can be many eV wide, and another zero could have counted. Its energy hasn't been tested against measurement."], "values": {"unscreened_plasma_energy_of_free_electrons_eV": 4.17, "polarisation_of_plasmon_and_onset": "none, as they are those of the mean ε", "lowest_plasmon_eV": 10.66, "interband_onset_eV": null, "reflectance_percent": {"450 nm": 32, "550 nm": 47, "633 nm": 59, "650 nm": 61}, "permittivity_at_633_nm": {"ε1": -6.3, "ε2": 9.3}, "dip_in_reflectance": {"wavelength_nm": 480, "reflectance_percent": 32}, "interband_ε2": {"0.5 eV": 98, "0.75 eV": 56, "1 eV": 33, "1.25 eV": 22, "1.5 eV": 15, "2 eV": 8.8, "3 eV": 8.0, "5 eV": 10}, "plasmonic_quality_−ε1/ε2_at_633_nm": 0.67, "colour_CIELAB": {"L*": 74, "a*": 7, "b*": 18, "C*": 19}, "sunlight_absorbed_by_an_opaque_piece_percent": 39, "daylight_through_a_10_nm_film_percent": 47, "width_of_hyperbolic_range_eV": 0.0, "absorption_of_a_small_sphere_in_water_um2_per_um3": {"400 to 700 nm": 24, "700 to 1350 nm": 5.4}, "mean_interband_ε2_from_800_to_2500_nm": 40}, "structure": {"cell": {"a": 4.832, "c": 6.83}, "sites": [["Y", "4i", 0, 0.5, 0.2511], ["Rh", "1a", 0, 0, 0], ["Rh", "1b", 0, 0, 0.5], ["Rh", "1c", 0.5, 0.5, 0], ["Ir", "1d", 0.5, 0.5, 0.5]], "relaxed_in": "r²SCAN", "starting_structure": "a calculated one from the Alexandria database"}, "ground_state": {"method": "r²SCAN", "program": "dft", "energy_above_hull_meV_per_atom": 0, "magnetic_order": "none"}, "notes_on_the_results": {"notes": ["The DFT code found the electrons' ground state again for the spectrum, with its own PAW datasets, at the structure that an earlier build had relaxed. The spectrum's ε₁ includes, at each photon energy, the part from the empty bands above those that are summed, and from the atoms' cores where their datasets allow that.", "The free electrons' plasma energy is 4.17 eV (4.2 across c and 4.1 along c). The mean ε₁ first rises through zero at 2.45 eV, but with an ε₂ of 6.3 that is too damped to count as a plasmon. The lowest zero that is sharp, or has little loss, is the plasmon at 10.66 eV.", "Up to 8 eV, the mean ε₂ of the transitions between bands has a local peak of 13 at 4.3 eV. It is already over 1 at 0.3 eV, the lowest energy that is looked at, so no onset is given. A clear window, in which it stays under 1 just above the plasmon, is looked for only where the plasmon lies under 5 eV.", "Between 0.5 and 5 eV, a small sphere of it in water absorbs with its most prominent peak at 2.36 eV, where its cross-section for each volume is 34 μm² per μm³ and ε is −1.6 + 6.7i for the polarisation that absorbs most. By 5 eV that cross-section has risen further, to 53. The sphere's plasmon needs ε₁ near −3.5 and a small ε₂."]}, "run_times": {"this_property": ["r²SCAN single point with independent-particle optics (8 atoms, 392 k-points, 89 empty bands, k·p interpolation between 196 of the k-points): 88 s on 16 vCPUs (Intel Xeon)."]}}